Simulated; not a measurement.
{"material": "amorphous SiO₂/largely crystalline HfO₂ with an oxide layer of 75% Sc and 25% Ga", "family": "dipole layers between amorphous silica and largely crystalline hafnia", "design": {"dopant": "Ga", "codopant": "Sc", "share": 75}, "added_cations_1e14_per_cm2": {"Ga": 1.81, "Sc": 5.44}, "method": "Learned potentials made this structure. NEP89 quenched the two films, and PET-MAD relaxed them, and then, with every mass set to 25 u, melted the middle of the stack at 5000 K, held it at 3200 K for 4.5 ps, cooled it to 1400 K in 9 ps and then to 100 K, and relaxed it. r²SCAN at 500 eV (PAW, Γ point, dipole correction) then relaxed it for up to 12 steps, towards 0.12 eV/Å. Atoms tagged 0 stayed where the potentials put them, and those tagged 2 moved as one body. The undoped stacks' and crystalline oxides' values were calculated beforehand in the DFT code, with the same PAW files. A threshold shift is the vacuum step of a blank, which is the same stack with a layer of HfO₂, less this stack's.", "check_against_measurements": "This method missed its check: for six elements, differences between mean shifts were 0.32 V off, where 0.25 was allowed and predicting no change gives 0.44. That supports a large change's direction, and not its size. The other quantities are unchecked. No measured shift was compared for Ga. Measured with Sc alone, in other stacks: −0.05 V for a whole film of its oxide, with fixed charge taken out (Adachi et al., ECS Transactions 11(4), 157, 2007).", "limits": "There is no silicon channel, gate metal or fixed charge, and the layer was put at the interface by hand. The potentials have no explicit long-range electrostatics. PET-MAD's energies favour large dipoles more than r²SCAN's do, so it probably exaggerates differences between layers. The slab's free faces can set its gap. The melt's height is fixed by an assumed volume for each oxide, which the added thickness mostly repeats.", "note": "This is one small glass. Its step scatters from glass to glass by 0.6 to 1.2 V, depending on the layer, so only the mean of many is a prediction. A state's shares are as the DFT code divides it among the atoms, and another division would give other shares.", "zero_of_the_shifts": "The blank only adds HfO₂ to HfO₂, which should shift nothing, yet its vacuum step lies 0.26 ± 0.05 V from that of the stack with no layer, for an unknown cause. So the zero of these shifts is unsure by about that much, and those from the blank were mostly more negative than the measured ones. This layer's mean shift is negative from the blank and positive from the stack with no layer, so the calculation doesn't show which way it moves a threshold.", "threshold_shift_of_all_cells_V": {"mean": -0.206, "standard_error": 0.065, "cells": 125, "mean_from_the_stack_with_no_layer": 0.062}, "r2SCAN": {"vacuum_step_hafnia_less_silica_eV": -0.901, "slab_gap_eV": 4.251, "highest_filled_state_shares": {"O": 0.95, "Si": 0.0, "Hf": 0.04, "Ga": 0.0, "Sc": 0.0}, "lowest_empty_state_shares": {"O": 0.51, "Si": 0.05, "Hf": 0.04, "Ga": 0.23, "Sc": 0.16}, "threshold_shift_V": 0.167, "largest_force_left_eV_per_angstrom": 0.435, "dopants": {"Ga": {"effective_coordination_number": 3.52, "oxygen_bond_angstrom": 1.828, "share_of_its_oxygens_on_Si": 0.29, "share_of_its_oxygens_on_Hf": 0.14}, "Sc": {"effective_coordination_number": 5.07, "oxygen_bond_angstrom": 2.102, "share_of_its_oxygens_on_Si": 0.22, "share_of_its_oxygens_on_Hf": 0.65}}, "Si_O_Si_bridges": 45, "oxygens_on_one_Si": 6, "O_O_bonds": 0}, "structure_from_the_learned_potentials": {"cell_angstrom": [10.5, 10.5, 29.0], "elements": "O O Si O O O O O O O Si O O O Si Si O O Si Si O O Si Si O O Si O Si Si O Si Si Si Si Si O Si Si O Si O Si O O O O O Si O O O O O O Si O O O O O O O Si O O Si O O O O O O Hf Hf Hf O O O Hf O O O O O Hf O O O Hf Hf Hf O O O Hf O O O O O Hf O O O O O O O Hf O O O O Hf O Hf O O Hf Hf O O O Hf O O O O O Hf O Hf Hf Hf Hf O Hf O O O Hf O Hf Ga Sc Sc O O O O Sc O O O Sc O O O Sc Ga Sc O O", "tags": "10100010110100101111011010000011100011111111101011110000100000100001011122112221211122111112122221211212212122121111121221112222222111121112222111111111111111111111", "positions_angstrom": [[8.626, 8.864, 10.192], [10.096, 2.97, 6.262], [1.251, 9.853, 11.617], [10.276, 7.886, 8.385], [8.275, 9.634, 7.741], [0.673, 5.413, 7.503], [8.432, 4.87, 10.577], [6.567, 9.819, 5.597], [1.184, 6.605, 10.046], [3.671, 9.745, 14.228], [7.968, 6.648, 6.611], [5.721, 6.556, 12.947], [10.433, 0.871, 7.806], [6.603, 4.826, 8.603], [6.403, 7.649, 11.948], [10.237, 1.318, 6.251], [4.683, 7.46, 15.806], [6.506, 3.498, 15.596], [7.315, 1.676, 11.768], [2.168, 5.624, 10.906], [8.426, 7.992, 5.755], [3.094, 2.558, 11.215], [4.37, 1.822, 10.375], [3.906, 7.888, 8.161], [5.326, 8.876, 11.817], [9.047, 0.356, 5.627], [1.273, 0.52, 8.637], [5.052, 3.951, 6.781], [8.095, 9.594, 6.129], [8.754, 8.41, 8.693], [5.798, 4.582, 11.165], [4.002, 9.226, 10.943], [1.793, 3.039, 10.259], [2.573, 0.771, 6.097], [4.541, 2.48, 7.232], [5.128, 10.182, 6.262], [2.559, 8.864, 11.65], [2.616, 0.469, 14.081], [8.71, 9.299, 11.729], [7.818, 8.197, 12.547], [6.896, 5.287, 10.164], [1.737, 0.509, 12.679], [4.811, 5.37, 12.22], [2.315, 4.461, 9.744], [3.673, 6.151, 11.312], [2.347, 10.496, 7.533], [3.936, 0.254, 10.419], [4.578, 6.407, 8.012], [9.296, 3.51, 10.239], [0.268, 3.123, 10.892], [6.681, 6.874, 10.54], [8.292, 2.324, 10.64], [7.896, 7.128, 8.18], [5.435, 1.147, 6.944], [3.135, 2.264, 6.436], [9.962, 4.317, 7.224], [7.892, 0.16, 11.905], [4.354, 2.448, 8.838], [2.32, 7.533, 7.922], [6.473, 6.124, 6.254], [8.878, 5.3, 6.501], [1.109, 0.936, 5.416], [4.152, 8.354, 9.636], [0.96, 6.769, 8.397], [9.624, 3.639, 8.671], [4.681, 8.892, 7.147], [5.628, 5.337, 7.404], [1.776, 1.99, 9.063], [3.78, 10.468, 5.338], [10.292, 9.334, 12.152], [3.421, 1.858, 14.307], [1.029, 10.229, 10.033], [5.748, 5.727, 21.652], [7.002, 2.225, 23.233], [8.553, 3.983, 18.531], [5.971, 2.193, 19.526], [8.471, 5.73, 21.838], [5.748, 2.226, 21.651], [5.71, 0.477, 23.608], [3.388, 7.472, 18.352], [5.709, 7.482, 23.607], [4.639, 0.45, 19.988], [4.04, 4.156, 16.264], [0.068, 0.1, 17.559], [0.456, 3.978, 23.599], [9.587, 7.478, 22.126], [4.906, 9.232, 17.94], [9.85, 7.513, 20.006], [7.197, 5.378, 17.819], [3.311, 4.025, 18.17], [8.641, 0.674, 18.126], [7.005, 9.224, 23.233], [9.774, 0.472, 19.911], [3.223, 2.228, 21.847], [5.751, 9.223, 21.65], [9.585, 3.978, 22.125], [0.456, 0.477, 23.6], [4.731, 5.836, 18.012], [8.472, 9.227, 21.839], [4.561, 3.965, 19.861], [7.124, 7.436, 19.476], [4.335, 7.48, 22.137], [2.312, 9.16, 17.732], [8.152, 7.476, 23.656], [2.897, 3.978, 23.659], [4.605, 7.494, 19.991], [5.709, 3.98, 23.608], [1.647, 7.749, 15.074], [8.15, 3.978, 23.652], [1.747, 9.227, 23.233], [1.809, 3.95, 19.64], [0.455, 7.478, 23.6], [7.634, 9.404, 17.813], [9.842, 3.994, 20.074], [5.997, 5.694, 19.581], [9.733, 5.609, 18.055], [0.811, 2.19, 19.547], [0.498, 5.722, 21.643], [1.467, 0.326, 15.272], [1.749, 5.726, 23.232], [7.004, 5.728, 23.233], [1.886, 7.59, 19.721], [7.157, 0.505, 19.713], [7.1, 3.974, 19.956], [9.586, 0.479, 22.127], [3.22, 9.23, 21.847], [2.896, 0.478, 23.662], [3.221, 5.729, 21.846], [0.495, 2.226, 21.645], [8.152, 0.476, 23.655], [4.336, 0.479, 22.138], [1.872, 0.426, 19.727], [8.434, 7.276, 17.876], [0.605, 9.209, 19.376], [6.135, 9.28, 19.569], [4.337, 3.98, 22.136], [2.214, 5.804, 18.006], [0.494, 1.899, 16.236], [1.042, 3.232, 14.975], [0.497, 9.223, 21.645], [8.468, 2.227, 21.839], [1.749, 2.227, 23.232], [2.895, 7.478, 23.66], [0.692, 5.818, 19.493], [7.477, 1.937, 15.016], [3.357, 0.444, 18.409], [2.403, 3.676, 13.571], [6.215, 0.615, 15.635], [10.224, 8.17, 17.628], [9.994, 2.566, 17.999], [4.642, 2.092, 17.915], [0.859, 9.061, 16.28], [1.619, 4.95, 12.262], [9.002, 1.409, 15.901], [2.086, 2.201, 17.721], [6.157, 9.089, 16.26], [7.433, 2.322, 18.04], [7.425, 2.296, 13.234], [7.283, 7.386, 16.232], [5.756, 5.471, 16.197], [3.341, 8.051, 14.787], [4.873, 2.379, 15.804], [4.199, 4.512, 13.411], [5.793, 1.802, 11.15]]}, "structure_after_r2SCAN": {"cell_angstrom": [10.5, 10.5, 29.0], "elements": "O O Si O O O O O O O Si O O O Si Si O O Si Si O O Si Si O O Si O Si Si O Si Si Si Si Si O Si Si O Si O Si O O O O O Si O O O O O O Si O O O O O O O Si O O Si O O O O O O Hf Hf Hf O O O Hf O O O O O Hf O O O Hf Hf Hf O O O Hf O O O O O Hf O O O O O O O Hf O O O O Hf O Hf O O Hf Hf O O O Hf O O O O O Hf O Hf Hf Hf Hf O Hf O O O Hf O Hf Ga Sc Sc O O O O Sc O O O Sc O O O Sc Ga Sc O O", "tags": "10100010110100101111011010000011100011111111101011110000100000100001011122112221211122111112122221211212212122121111121221112222222111121112222111111111111111111111", "positions_angstrom": [[8.483, 8.905, 10.169], [10.096, 2.97, 6.262], [1.106, 9.852, 11.493], [10.276, 7.886, 8.385], [8.275, 9.634, 7.741], [0.673, 5.413, 7.503], [8.357, 4.762, 10.615], [6.567, 9.819, 5.597], [1.188, 6.695, 10.014], [3.071, 10.4, 14.235], [7.968, 6.648, 6.611], [5.671, 6.42, 12.983], [10.433, 0.871, 7.806], [6.603, 4.826, 8.603], [6.327, 7.563, 12.004], [10.237, 1.318, 6.251], [4.09, 7.991, 14.863], [5.96, 4.199, 15.117], [7.332, 1.708, 11.613], [2.11, 5.744, 10.94], [8.426, 7.992, 5.755], [3.166, 2.535, 11.178], [4.364, 1.787, 10.34], [3.906, 7.888, 8.161], [5.216, 8.789, 11.906], [9.047, 0.356, 5.627], [1.273, 0.52, 8.637], [5.052, 3.951, 6.781], [8.095, 9.594, 6.129], [8.754, 8.41, 8.693], [5.699, 4.515, 11.119], [3.958, 9.211, 10.974], [1.805, 3.019, 10.371], [2.573, 0.771, 6.097], [4.541, 2.48, 7.232], [5.128, 10.182, 6.262], [2.497, 8.912, 11.824], [1.961, 1.004, 13.802], [8.585, 9.307, 11.715], [7.724, 8.191, 12.546], [6.844, 5.225, 10.184], [1.45, 0.713, 12.266], [4.708, 5.272, 12.185], [2.249, 4.482, 9.903], [3.654, 6.182, 11.3], [2.347, 10.496, 7.533], [3.885, 0.219, 10.451], [4.578, 6.407, 8.012], [9.312, 3.475, 10.237], [0.268, 3.197, 10.973], [6.63, 6.81, 10.591], [8.396, 2.168, 10.469], [7.896, 7.128, 8.18], [5.435, 1.147, 6.944], [3.135, 2.264, 6.436], [9.962, 4.317, 7.224], [7.835, 0.195, 12.016], [4.354, 2.448, 8.838], [2.32, 7.533, 7.922], [6.473, 6.124, 6.254], [8.878, 5.3, 6.501], [1.109, 0.936, 5.416], [4.062, 8.342, 9.665], [0.96, 6.769, 8.397], [9.624, 3.639, 8.671], [4.681, 8.892, 7.147], [5.628, 5.337, 7.404], [1.716, 1.958, 9.177], [3.78, 10.468, 5.338], [10.183, 9.321, 12.053], [2.491, 2.482, 14.104], [1.044, 10.026, 9.891], [4.854, 6.374, 20.996], [6.108, 2.872, 22.577], [7.7, 4.612, 17.87], [5.126, 2.831, 18.88], [7.577, 6.377, 21.183], [4.854, 2.873, 20.995], [4.816, 1.124, 22.952], [2.506, 8.071, 17.724], [4.815, 8.129, 22.952], [3.774, 1.09, 19.306], [2.995, 4.768, 15.601], [-0.716, 0.664, 17.064], [-0.438, 4.625, 22.944], [8.693, 8.125, 21.47], [4.056, 9.821, 17.234], [8.939, 8.16, 19.321], [6.408, 6.094, 17.216], [2.447, 4.626, 17.557], [7.792, 1.249, 17.553], [6.111, 9.871, 22.577], [8.923, 1.116, 19.318], [2.329, 2.876, 21.192], [4.857, 9.87, 20.994], [8.691, 4.625, 21.469], [-0.438, 1.124, 22.945], [3.914, 6.502, 17.275], [7.578, 9.874, 21.184], [3.685, 4.648, 19.225], [6.244, 8.088, 18.878], [3.441, 8.128, 21.482], [1.474, 9.777, 17.153], [7.258, 8.123, 23.0], [2.003, 4.625, 23.004], [3.725, 8.125, 19.338], [4.815, 4.627, 22.952], [1.004, 8.309, 14.547], [7.256, 4.625, 22.996], [0.854, 9.874, 22.577], [0.937, 4.56, 18.992], [-0.439, 8.125, 22.945], [6.762, 10.025, 17.195], [8.953, 4.659, 19.424], [5.115, 6.342, 18.908], [8.906, 6.231, 17.4], [-0.036, 2.774, 18.942], [-0.395, 6.369, 20.988], [0.585, 0.871, 14.695], [0.855, 6.373, 22.576], [6.11, 6.375, 22.577], [1.006, 8.188, 19.096], [6.284, 1.123, 19.109], [6.221, 4.619, 19.27], [8.692, 1.126, 21.471], [2.326, 9.877, 21.192], [2.002, 1.126, 23.007], [2.327, 6.376, 21.19], [-0.399, 2.873, 20.99], [7.258, 1.124, 22.999], [3.443, 1.126, 21.483], [1.047, 1.033, 19.136], [7.617, 7.928, 17.323], [-0.226, 9.839, 18.75], [5.256, 9.909, 18.905], [3.443, 4.627, 21.48], [1.361, 6.411, 17.384], [-0.346, 2.424, 15.735], [0.052, 3.951, 14.676], [-0.396, 9.87, 20.99], [7.575, 2.874, 21.183], [0.856, 2.874, 22.576], [2.001, 8.125, 23.005], [-0.172, 6.423, 18.844], [6.817, 2.583, 14.587], [2.491, 1.075, 17.75], [1.796, 4.476, 13.944], [5.421, 1.353, 15.004], [9.393, 8.765, 16.959], [9.158, 3.172, 17.417], [3.831, 2.817, 17.259], [0.083, 9.598, 15.668], [1.396, 5.488, 12.324], [8.213, 1.818, 15.471], [1.261, 2.76, 17.154], [5.246, 9.782, 15.555], [6.613, 2.908, 17.44], [7.369, 2.67, 12.874], [6.472, 8.049, 15.616], [5.229, 6.357, 15.474], [2.645, 8.594, 14.01], [4.24, 3.151, 15.134], [3.957, 4.412, 13.271], [5.843, 1.695, 10.957]]}, "run_times": ["melt and quench of 2 cells with the learned potential PET-MAD, 64 runs (164 atoms): 4,152 to 5,146 s each on 4 vCPUs (AMD EPYC).", "r²SCAN relaxation, 127 runs (164 atoms): 97 to 1,127 s each on 16 vCPUs (AMD EPYC, Intel Xeon).", "HSE06 single point, 4 runs (164 atoms): 407 to 981 s each on 16 vCPUs (AMD EPYC, Intel Xeon)."]}